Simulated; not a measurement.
{"formula": "C21H30CuF6Sb", "space_group": "R3", "property": "electric field gradients and quadrupole couplings", "method": {"name": "r²SCAN+rVV10", "program": "dft", "known_error": "In our tests on 74 crystals, 83 quadrupole couplings of various elements lay typically 10% from the measured ones, and within 25% four times in five, though small ones can be far off."}, "notes": ["The gradients are for atoms at rest. Vzz is the tensor's principal value of largest size. A coupling is the size of eQVzz/h, for the isotope's tabulated quadrupole moment Q (Stone, IAEA, INDC(NDS)-0833, 2021). A site's number counts its element's sites in the structure's order.", "Spin–orbit coupling is left out, which can move the gradients at and beside Sb. In our tests it moved some heavy elements' by next to nothing, and Bi's in Bi₂Se₃ by over half.", "Our tests had no ²H. Where water or a CH₃, NH₃ or NH₄ group turns, a measured coupling is an average, and can be far smaller.", "The remaining notes are on the crystal's structure and ground state.", "r²SCAN+rVV10 puts Cu's and Ag's filled d levels too high, so such a compound's gap is typically 0.6 to 1.1 eV too narrow, and can close."], "caution": "Some of these results are doubtful; see the notes after them.", "values": {"sites": {"Cu": {"Vzz_1e21_V_per_m2": 4.53, "asymmetry": 0.0, "Vzz_axis": "along c", "isotope": "63Cu", "quadrupole_coupling_size_MHz": 24.1, "highest_NQR_line_MHz": 12.1}, "C1": {"Vzz_1e21_V_per_m2": 3.55, "asymmetry": 0.25}, "C2": {"Vzz_1e21_V_per_m2": -0.8, "asymmetry": 0.42}, "C3": {"Vzz_1e21_V_per_m2": -0.9, "asymmetry": 0.26}, "C4": {"Vzz_1e21_V_per_m2": 1.04, "asymmetry": 0.81}, "C5": {"Vzz_1e21_V_per_m2": 3.59, "asymmetry": 0.26}, "C6": {"Vzz_1e21_V_per_m2": -0.55, "asymmetry": 0.73}, "C7": {"Vzz_1e21_V_per_m2": 0.95, "asymmetry": 0.8}, "Sb": {"Vzz_1e21_V_per_m2": -0.44, "asymmetry": 0.0, "isotope": "121Sb", "quadrupole_coupling_size_MHz": 5.74, "highest_NQR_line_MHz": 1.72}, "H1": {"Vzz_1e21_V_per_m2": 2.79, "asymmetry": 0.01, "isotope": "2H", "quadrupole_coupling_size_MHz": 0.193, "highest_NQR_line_MHz": 0.145}, "H2": {"Vzz_1e21_V_per_m2": 2.84, "asymmetry": 0.03, "isotope": "2H", "quadrupole_coupling_size_MHz": 0.196, "highest_NQR_line_MHz": 0.149}, "H3": {"Vzz_1e21_V_per_m2": 2.77, "asymmetry": 0.02, "isotope": "2H", "quadrupole_coupling_size_MHz": 0.192, "highest_NQR_line_MHz": 0.144}, "H4": {"Vzz_1e21_V_per_m2": 2.78, "asymmetry": 0.02, "isotope": "2H", "quadrupole_coupling_size_MHz": 0.192, "highest_NQR_line_MHz": 0.145}, "H5": {"Vzz_1e21_V_per_m2": 2.76, "asymmetry": 0.02, "isotope": "2H", "quadrupole_coupling_size_MHz": 0.191, "highest_NQR_line_MHz": 0.144}, "H6": {"Vzz_1e21_V_per_m2": 2.83, "asymmetry": 0.01, "isotope": "2H", "quadrupole_coupling_size_MHz": 0.196, "highest_NQR_line_MHz": 0.148}, "H7": {"Vzz_1e21_V_per_m2": 2.85, "asymmetry": 0.01, "isotope": "2H", "quadrupole_coupling_size_MHz": 0.197, "highest_NQR_line_MHz": 0.148}, "H8": {"Vzz_1e21_V_per_m2": 2.77, "asymmetry": 0.0, "isotope": "2H", "quadrupole_coupling_size_MHz": 0.192, "highest_NQR_line_MHz": 0.144}, "H9": {"Vzz_1e21_V_per_m2": 2.9, "asymmetry": 0.03, "isotope": "2H", "quadrupole_coupling_size_MHz": 0.2, "highest_NQR_line_MHz": 0.152}, "H10": {"Vzz_1e21_V_per_m2": 2.82, "asymmetry": 0.01, "isotope": "2H", "quadrupole_coupling_size_MHz": 0.195, "highest_NQR_line_MHz": 0.147}, "F1": {"Vzz_1e21_V_per_m2": 15.2, "asymmetry": 0.01}, "F2": {"Vzz_1e21_V_per_m2": 14.8, "asymmetry": 0.02}}}, "structure": {"cell": {"a": 11.141, "c": 13.786}, "sites": [["Cu", "3a", 0, 0, -0.0012], ["C", "9b", 0.0014, 0.809, 0.0032], ["C", "9b", 0.0095, 0.7581, 0.1034], ["C", "9b", 0.0346, 0.4405, 0.7317], ["C", "9b", 0.0872, 0.6767, 0.085], ["C", "9b", 0.086, 0.2195, 0.9807], ["C", "9b", 0.0975, 0.5408, 0.8176], ["C", "9b", 0.2076, 0.4435, 0.0595], ["Sb", "3a", 0, 0, 0.7057], ["H", "9b", 0.0306, 0.341, 0.7359], ["H", "9b", 0.0526, 0.2245, 0.9077], ["H", "9b", 0.0444, 0.797, 0.4844], ["H", "9b", 0.031, 0.1283, 0.1657], ["H", "9b", 0.036, 0.5009, 0.8837], ["H", "9b", 0.0378, 0.5997, 0.0279], ["H", "9b", 0.1208, 0.7542, 0.8095], ["H", "9b", 0.1543, 0.0231, 0.4466], ["H", "9b", 0.1527, 0.7424, 0.6172], ["H", "9b", 0.1751, 0.0629, 0.3216], ["F", "9b", 0.0905, 0.9295, 0.6276], ["F", "9b", 0.1583, 0.0858, 0.7871]], "relaxed_in": "r²SCAN+rVV10", "starting_structure": "a measured one from the Crystallography Open Database"}, "ground_state": {"method": "r²SCAN+rVV10", "program": "dft", "energy_above_hull_meV_per_atom": 118, "magnetic_order": "none"}, "notes_on_the_results": {"notes": ["By Löwdin's projections, Cu's d orbitals hold 9.62 electrons, and dxy + dx²−y² − (dxz + dyz)/2 − dz² is −0.28, with z along the axis of Vzz. These counts move charge from anions to cations, so they compare only between sites with like neighbours, and to about 0.03 electron. A positive imbalance makes Vzz more positive, but uneven p orbitals, which aren't counted, often outweigh it.", "Where the asymmetry is near 1, Vzz's sign and axis say little.", "The remaining notes are on the crystal's structure and ground state.", "Its volume ends 5% smaller than in the measured structure from which it began. The calculation leaves out thermal and zero-point expansion."]}, "run_times": {"this_property": ["r²SCAN+rVV10 single point with electric field gradients (59 atoms, 81 k-points): 13 s on 16 vCPUs (AMD EPYC).", "r²SCAN+rVV10 single point (59 atoms, 81 k-points): 34 s on 16 vCPUs (Intel Xeon).", "Together these used 13 vCPU-minutes."]}}